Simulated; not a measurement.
{"formula": "BaNiSc2S4", "space_group": "Cmcm", "property": "band gap", "method": {"name": "HSE06, without phonons or spin–orbit coupling, but for the values that name the coupling", "program": "dft", "known_error": "In our tests on eight compounds of Cr, Fe, Co or Ni without moments, HSE06's gap was always wider than the measured one, by 0.5 to 2.3 eV, about as much as it lay above plain r²SCAN's."}, "notes": ["HSE06's band edges were sought on its k-mesh, at points where the ground state's bands lie at or near their edges, and where its own levels pointed to a narrower gap. So a place that symmetry doesn't fix is usually taken from those bands, and is only rough.", "The change that spin–orbit coupling makes to the gap is from HSE06 made self-consistent with it.", "Coordinates of k are in the reciprocal axes of the conventional cell."], "values": {"band_gap_eV": 0.67, "gap_type": "indirect", "valence_top_at": "Γ", "conduction_bottom_at": "near k = (0, 0.62, 0)", "least_direct_gap_eV": 0.77, "least_direct_gap_at": "near k = (0, 0.62, 0)", "band_gap_with_spin_orbit_eV": 0.66, "least_direct_gap_with_spin_orbit_eV": 0.75}, "structure": {"cell": {"a": 3.816, "b": 12.977, "c": 12.98}, "sites": [["Ba", "4c", 0, 0.1059, 0.25], ["Ni", "4c", 0, 0.8375, 0.25], ["Sc", "8f", 0, 0.3639, 0.0664], ["S", "4a", 0, 0, 0], ["S", "4c", 0, 0.4277, 0.25], ["S", "8f", 0, 0.2629, 0.6093]], "relaxed_in": "r²SCAN", "starting_structure": "a calculated one from the Alexandria database"}, "ground_state": {"method": "r²SCAN", "program": "dft", "energy_above_hull_meV_per_atom": 65, "band_gap_eV": 0.14, "magnetic_order": "none"}, "run_times": {"this_property": ["HSE06 single point with band energies, 2 runs (16 atoms, 96 k-points): 28 s (bands at 4 k-points) and 54 s (bands at 6 k-points) on 32 vCPUs (Intel Xeon).", "HSE06 single point with band energies, 3 runs (16 atoms, 12 k-points): from 10 s (bands at 6 k-points) to 15 s (bands at 7 k-points) on 16 vCPUs (AMD EPYC), summing to 36 s.", "HSE06 single point (16 atoms, 96 k-points): 29 s on 32 vCPUs (Intel Xeon).", "HSE06 single point (16 atoms, 12 k-points): 12 s on 16 vCPUs (AMD EPYC).", "r²SCAN+SOC single point with band energies (16 atoms, 48 k-points, with a search for the band edges over many further k-points): 13 s on 16 vCPUs (AMD EPYC).", "HSE06+SOC single point with band energies, 3 runs (16 atoms, 12 k-points): from 87 s (bands at 2 k-points) to 2.0 min (bands at 6 k-points) on 16 vCPUs, summing to 5.3 min.", "Together these used 2.7 vCPU-hours."]}}